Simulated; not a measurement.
{"formula": "Ag5CuF8", "space_group": "I-4", "property": "magnetic ground state among collinear orders", "method": {"name": "r²SCAN+U (U = 3 eV on Cu)", "program": "dft", "known_error": "It can choose the wrong order, or give one to a crystal that really has none, and on three antiferromagnets of divalent Cu in our tests, r²SCAN with a U made the strongest coupling 1.3 to 1.9 times the measured one. Its competing phases and elements may have used one too. Put on one zero, their energies agreed within 0.13 meV per atom in nine of ten, but about one magnetic run in fifty ended in another state."}, "notes": ["The moments are spins alone, and a site's is that within a sphere whose radius is about 0.4 of its atom's shortest bond.", "A label such as Ag1 counts that element's sites, in the structure's order.", "Where Cu is beyond divalent, the gap and the moments can be false: r²SCAN with a U gave both to LaCuO₃, whose films are paramagnetic metals (Wang et al., arXiv:2504.07369, 2025)."], "caution": "Some of these results are doubtful; see the notes after them.", "values": {"magnetic_order": "ferromagnetic", "kind_of_order_is_decided_in_this_method": false, "net_moment_μB_per_formula_unit": 2.0, "magnetisation_T": 0.13, "site_moments_μB": {"Ag1": 0.46, "Ag2": 0.05, "Cu": 0.77, "F1": 0.05, "F2": 0.09}, "list_of_orders": [{"order": "parallel spins", "energy_meV_per_magnetic_atom": 0}, {"order": "spins opposed in half of the Ag1–Cu pairs at 3.93 Å and all of the Ag1–Ag1 pairs at 6.23 Å", "energy_meV_per_magnetic_atom": 0.0}, {"order": "spins opposed in half of the Ag1–Cu pairs at 3.93 Å and none of the Ag1–Ag1 pairs at 6.23 Å", "energy_meV_per_magnetic_atom": 0.4}, {"order": "spins opposed in all of the Ag1–Cu pairs at 3.93 Å and none of the Ag1–Ag1 pairs at 6.23 Å", "energy_meV_per_magnetic_atom": 0.7}]}, "structure": {"cell": {"a": 6.764, "c": 7.993}, "sites": [["Ag", "2a", 0, 0, 0], ["Ag", "8g", 0.0816, 0.2416, 0.6215], ["Cu", "2c", 0, 0.5, 0.25], ["F", "8g", 0.0502, 0.2249, 0.2853], ["F", "8g", 0.066, 0.3064, 0.9512]], "relaxed_in": "r²SCAN+U (U = 3 eV on Cu)", "starting_structure": "a calculated one from the Alexandria database"}, "ground_state": {"method": "r²SCAN+U", "program": "dft", "energy_above_hull_meV_per_atom": 15}, "notes_on_the_results": {"notes": ["By their coarse meshes of k-points, the list's energies can be several meV off.", "The lowest orders that were compared lie within 1 meV per magnetic atom of each other, so in this method the crystal would order only below about 10 K, if at all, unless other pairs of spins couple more strongly.", "The magnetic order is undecided, since the lowest states are too close to rank with confidence. One of them has opposed spins and no net moment, and the values are for another.", "This is the lowest state found from eight collinear starts. The list's distances and energies, per magnetic atom, are from rougher runs with fewer k-points, on the structure relaxed from parallel spins. With the full k-points, and relaxed only where that promised a gain, the best other state lies within 0.1 meV per magnetic atom of it. The gap depends on the order: in r²SCAN+U and on the same k-points, another state, with opposed spins and no net moment, has a gap that is 0.12 eV wider. The list leaves out further states, from +0.8 up. The atoms that count as magnetic here are 1/5 of the Ag and all of the Cu.", "The electrons with a U may settle in several states, and this is the lowest that a search found in this cell.", "The crystal has moments on Ag, which has no U, and in our tests on such compounds the gap in r²SCAN+U was typically a third of HSE06's."]}}